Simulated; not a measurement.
{"formula": "La4PtSe2S", "space_group": "P2/m", "property": "electric field gradients and quadrupole couplings", "method": {"name": "r²SCAN+rVV10", "program": "dft", "known_error": "In our tests on 74 crystals, 83 quadrupole couplings of various elements lay typically 10% from the measured ones, and within 25% four times in five, though small ones can be far off."}, "notes": ["The gradients are for atoms at rest. Vzz is the tensor's principal value of largest size. A coupling is the size of eQVzz/h, for the isotope's tabulated quadrupole moment Q (Stone, IAEA, INDC(NDS)-0833, 2021). A site's number counts its element's sites in the structure's order.", "Spin–orbit coupling is left out, which can move the gradients at and beside Pt. In our tests it moved some heavy elements' by next to nothing, and Bi's in Bi₂Se₃ by over half."], "caution": "Some of these results are doubtful; see the notes after them.", "structure": {"cell": {"a": 7.452, "b": 4.182, "c": 7.525, "beta": 109.99}, "sites": [["La", "2m", 0.2594, 0, 0.757], ["La", "2n", 0.2371, 0.5, 0.2313], ["Pt", "1a", 0, 0, 0], ["Se", "1f", 0, 0.5, 0.5], ["Se", "1g", 0.5, 0, 0.5], ["S", "1e", 0.5, 0.5, 0]], "relaxed_in": "r²SCAN+rVV10", "starting_structure": "a calculated one from the Alexandria database"}, "values": {"sites": {"La1": {"Vzz_1e21_V_per_m2": -4.31, "asymmetry": 0.32, "Vzz_axis": "along its bonds to Pt and Se", "isotope": "139La", "quadrupole_coupling_size_MHz": 21.5, "highest_NQR_line_MHz": 4.56}, "La2": {"Vzz_1e21_V_per_m2": 1.69, "asymmetry": 0.63, "Vzz_axis": "along b", "isotope": "139La", "quadrupole_coupling_size_MHz": 8.42, "highest_NQR_line_MHz": 1.73}, "Pt": {"Vzz_1e21_V_per_m2": null}, "Se1": {"Vzz_1e21_V_per_m2": 1.74, "asymmetry": 0.1}, "Se2": {"Vzz_1e21_V_per_m2": -0.87, "asymmetry": 0.28}, "S": {"Vzz_1e21_V_per_m2": 0.95, "asymmetry": 0.35, "isotope": "33S", "quadrupole_coupling_size_MHz": 1.59, "highest_NQR_line_MHz": 0.81}}}, "ground_state": {"method": "r²SCAN+rVV10", "program": "dft", "energy_above_hull_meV_per_atom": 33, "magnetic_order": "none"}, "notes_on_the_results": {"notes": ["In 10²¹ V/m², Vzz comes out as −41.0 (asymmetry 0.28) at Pt. That isn't given as a value, since it's what is left of large parts that cancel, on which our codes have disagreed.", "At Se1, Se2 and S, a coarser mesh of k-points may change the gradient by up to a quarter, or by 0.04 × 10²¹ V/m² where it is small."]}, "run_times": {"this_property": ["r²SCAN+rVV10 single point with electric field gradients, 2 runs (8 atoms): 17 s (864 k-points) and 35 s (1,760 k-points) on 16 vCPUs (AMD EPYC)."]}}